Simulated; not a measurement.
{"formula": "KOs2O6", "space_group": "Fd-3m", "property": "the elastic constants, and the bulk, shear and Young's moduli, in a hybrid", "method": {"name": "small strains in a hybrid, starting from the crystal as relaxed in B3LYP", "program": "dft", "run_in": "B3LYP", "in_general": "The crystal is strained slightly along each independent direction, in the hybrid that relaxed it and its own magnetic order. Each cell's atoms are relaxed on a coarse k-mesh, and r²SCAN's change of stress on a fine one corrects for that, except in a magnetic or correlated insulator, or where a strain nearly closes r²SCAN's gap. The moduli are Hill's means at 0 K. The DFT code relaxes the crystal and each strained cell's atoms, and gives the stresses. Our own scripts combine them and fit the constants."}, "values": {"bulk_modulus_in_GPa": null, "shear_modulus_in_GPa": null, "Young's_modulus_in_GPa": null}, "structure": {"origin_choice": 2, "cell": {"a": 10.159}, "sites": [["K", "8a", 0.125, 0.125, 0.125], ["Os", "16d", 0.5, 0.5, 0.5], ["O", "48f", 0.4337, 0.125, 0.125]], "relaxed_in": "B3LYP", "starting_structure": "a measured one from the Crystallography Open Database"}, "notes_on_the_results": {"notes": ["There are no elastic constants in B3LYP. The strained cells are first relaxed in r²SCAN, from the hybrid's structure. There a strain of about 2% moves atoms by up to 0.40 Å, too far for the stresses to be taken as linear in it. So in that functional, and at that lattice, the crystal is very soft along that motion, or unstable."]}, "run_times": {"this_calculation": ["r²SCAN relaxation in a fixed cell for the elastic constants, 8 runs (36 atoms, 384 k-points, spin-polarised): from 8.8 min (5 steps) to 2.1 h (14 steps) on 16 vCPUs, summing to 6.8 h.", "r²SCAN relaxation in a fixed cell for the elastic constants, unconverged (36 atoms, 384 k-points, spin-polarised, 30 steps): 1.9 h on 16 vCPUs (AMD EPYC).", "r²SCAN single point for the elastic constants (36 atoms, 384 k-points, spin-polarised): 14 min on 16 vCPUs (Intel Xeon).", "Together these used 144 vCPU-hours."]}}